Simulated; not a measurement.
{"formula": "Ag3VSeS3", "space_group": "R3m", "property": "dielectric response", "method": {"name": "r²SCAN perturbation theory for the field, and r²SCAN+rVV10 finite displacements for the vibrations, at 0 K", "program": "dft", "known_error": "In our tests against measurements, in r²SCAN, electronic permittivities over 5, in transition metals' compounds, were typically 16% too high (12 crystals), and static ones under 20 in those compounds were 13% off (10, mostly measured at room temperature)."}, "notes": ["In our tests on crystals that have gaps under 1.5 eV and no Pb or Bi, the electronic permittivity was up to 40% off.", "The indices and the reflectance, at normal incidence, hold well below the gap and above the vibrations, and the polarisability is by Clausius and Mossotti's relation. A single permittivity is a mean over directions, and the single index and the reflectance follow from the mean electronic permittivity. The principal indices are listed lowest first, and the birefringence is their spread.", "Tensors have x along a and y in the plane of a and b, and a Born tensor is that of the atom at its site's listed position, with a row for each direction of the field.", "The listed frequencies are harmonic, at Γ and transverse, with each degenerate set given once. Stability away from Γ wasn't calculated.", "The static permittivity is for a cell that keeps its shape, so it leaves out any part from a piezoelectric strain.", "The remaining notes are on the crystal's structure and ground state.", "r²SCAN+rVV10 puts Cu's and Ag's filled d levels too high, so such a compound's gap is typically 0.6 to 1.1 eV too narrow, and can close."], "caution": "Some of these results are doubtful; see the notes after them.", "structure": {"cell": {"a": 8.577, "c": 9.94}, "sites": [["Ag", "9b", 0.1675, 0.8325, 0], ["V", "3a", 0, 0, 0.1646], ["Se", "3a", 0, 0, 0.4075], ["S", "9b", 0.1921, 0.8079, 0.7553]], "relaxed_in": "r²SCAN+rVV10", "starting_structure": "a calculated one from the Open Quantum Materials Database"}, "values": {"static_permittivity": 6.19, "electronic_permittivity": 5.69, "ionic_permittivity": 0.5, "refractive_index": 2.39, "principal_refractive_indices": [2.347, 2.406, 2.406], "birefringence": 0.059, "reflectance_below_the_gap": 0.168, "electronic_polarisability_Å3_per_formula_unit": 30.7, "static_permittivity_tensor": [[6.32, 0, 0], [0, 6.32, 0], [0, 0, 5.93]], "electronic_permittivity_tensor": [[5.79, 0, 0], [0, 5.79, 0], [0, 0, 5.51]], "born_charges_e": [{"site": "Ag", "mean": 0.3, "tensor": [[0.3, 0.04, 0.17], [0.04, 0.35, -0.1], [0.11, -0.07, 0.26]]}, {"site": "V", "mean": 1.78, "tensor": [[1.87, 0, 0], [0, 1.87, 0], [0, 0, 1.58]]}, {"site": "Se", "mean": -0.6, "tensor": [[-0.11, 0, 0], [0, -0.11, 0], [0, 0, -1.6]]}, {"site": "S", "mean": -0.7, "tensor": [[-1.34, 0.73, -0.59], [0.73, -0.49, 0.34], [-0.52, 0.3, -0.25]]}], "infrared_active_frequencies_cm-1": [32, 101, 107, 131, 140, 185, 252, 269, 299, 310, 375, 396], "permittivity_that_each_adds": [0.01, 0.03, 0.01, 0.03, 0.11, 0.0, 0.03, 0.01, 0.01, 0.0, 0.05, 0.22], "other_optical_frequencies_cm-1": [36, 246], "highest_polar_longitudinal_frequency_cm-1": 407}, "ground_state": {"method": "r²SCAN+rVV10", "program": "dft", "energy_above_hull_meV_per_atom": 81, "magnetic_order": "none"}, "notes_on_the_results": {"notes": ["The least direct gap is only 1.07 eV in r²SCAN+rVV10, whose gaps are usually too narrow, so the electronic permittivity and the figures that grow with it may be too large. In our tests r²SCAN's ε∞ was 7% above measurement in GaAs, but 29% in Cu₂O, whose band edge has d states.", "Of the 0.50 that the ions add to the mean permittivity, 0.22 comes from the vibration at 396 cm⁻¹ (kinetic energy 53% V and 46% S), 0.11 from that at 140 cm⁻¹ (34% Ag, 33% S and 30% V) and 0.05 from that at 375 cm⁻¹ (70% S and 29% V). The polar vibrations' mean frequency, weighted by what each adds and taken over inverse squares, is 190 cm⁻¹. That leaves out those under 101 cm⁻¹, which together add only 0.01.", "The lowest optical vibration's kinetic energy is 82% Ag, and the highest one's 53% V and 46% S."]}, "run_times": {"this_property": ["r²SCAN+rVV10 finite-difference Γ-point phonons with their ground state (8 atoms, 112 k-points): 1.7 min on 16 vCPUs (Intel Xeon).", "r²SCAN DFPT permittivity and Born charges with their ground state (8 atoms, 112 k-points, further k-points of its own for the field's response): 21 s on 16 vCPUs (AMD EPYC).", "Together these used 32 vCPU-minutes."]}}